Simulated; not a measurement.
{"formula": "Rb3Pt2O4", "space_group": "Cmcm", "property": "band gap", "method": {"name": "HSE06, without phonons or spin–orbit coupling", "program": "dft", "known_error": "We have no test on such magnets, and in our tests on 44 magnetic insulators of 3d metals HSE06 missed the measured gap by 0.7 eV on average."}, "notes": ["HSE06 with spin–orbit coupling isn't set up here for magnets.", "Spin–orbit coupling, which is left out, may change this gap.", "Coordinates of k are in the reciprocal axes of the conventional cell.", "The remaining notes are on the crystal's structure and ground state.", "The ground state's two gaps alone don't show whether spin–orbit coupling has inverted the bands.", "r²SCAN can choose the wrong magnetic order, or give one to a crystal that really has none."], "caution": "Some of these results are doubtful; see the notes after them.", "structure": {"cell": {"a": 6.24, "b": 9.782, "c": 11.692}, "sites": [["Rb", "4c", 0, 0.2827, 0.25], ["Rb", "8f", 0, 0.3516, 0.5707], ["Pt", "4a", 0, 0, 0], ["Pt", "4c", 0, 0.9245, 0.25], ["O", "16h", 0.2023, 0.0785, 0.6153]], "relaxed_in": "r²SCAN", "starting_structure": "a calculated one from the Open Quantum Materials Database"}, "values": {"band_gap_eV": 1.13, "gap_type": "indirect", "valence_top_at": "zone-boundary point k = (0, 0, 0.5)", "conduction_bottom_at": "zone-boundary point k = (0, 1, 0.5)", "least_direct_gap_eV": 1.17, "least_direct_gap_at": "zone-boundary point k = (0, 0, 0.5)", "band_gap_with_spin_orbit_eV": null, "sizes_of_the_largest_moments_within_atomic_spheres_μB": {"Pt": 0.3}}, "ground_state": {"method": "r²SCAN", "program": "dft", "energy_above_hull_meV_per_atom": 0, "band_gap_eV": 0.3, "band_gap_with_spin_orbit_eV": 0.17, "magnetic_order": "antiferromagnetic"}, "notes_on_the_results": {"notes": ["HSE06 can hold up moments and open a false gap in a compound of a 4d or 5d metal that is really a metal, as many ruthenates and molybdates are."]}, "run_times": {"this_property": ["HSE06 single point with band energies, 2 runs (18 atoms, 32 k-points, spin-polarised): 85 s (bands at 4 k-points) and 1.8 min (bands at 3 k-points) on 16 vCPUs (Intel Xeon)."]}}